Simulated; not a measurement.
{"formula": "ZnAu2GeTe4", "space_group": "I-42m", "property": "plasma frequency and Fermi velocity", "method": {"name": "r²SCAN+rVV10", "program": "The DFT code and BoltzTraP2 26.3.1", "known_error": "In our tests on 28 metals, its plasma frequencies missed the measured ones by 13% in the median and were mostly too high, most of all in the magnets Fe and FeSn, at 1.7 and 2.6 times the measured."}, "notes": ["BoltzTraP2 interpolated the bands from 1352 irreducible k-points. The sums over the Fermi surface are at 300 K, without spin–orbit coupling. The plasma frequency is Drude's, unscreened. All electrons are taken to have one mean free path λ, which isn't calculated. Correlations that make electrons heavier are left out."], "caution": "Some of these results are doubtful; see the notes after them.", "values": {"plasma_frequency_eV": 1.2, "rms_fermi_velocity_1e5_m_per_s": 3.85, "resistivity_times_mean_free_path_1e-16_ohm_m2": 136, "lowest_plasma_frequency_eV": 1.09, "highest_plasma_frequency_eV": 1.25, "resistivity_times_mean_free_path_along_best_axis_1e-16_ohm_m2": 131, "resistivity_times_mean_free_path_along_worst_axis_1e-16_ohm_m2": 147}, "structure": {"cell": {"a": 6.155, "c": 12.488}, "sites": [["Zn", "2a", 0, 0, 0], ["Au", "4d", 0, 0.5, 0.25], ["Ge", "2b", 0, 0, 0.5], ["Te", "8i", 0.2488, 0.2488, 0.3772]], "relaxed_in": "r²SCAN+rVV10", "starting_structure": "a calculated one from the Open Quantum Materials Database"}, "ground_state": {"method": "r²SCAN+rVV10", "program": "dft", "energy_above_hull_meV_per_atom": 99, "magnetic_order": "none"}, "notes_on_the_results": {"notes": ["The plasma frequency is 1.25 eV in the ab plane and 1.09 along c, with a root mean square of 1.20. On their own k-mesh, these sums have 0.11 states per eV and atom at the Fermi level.", "The resistivity times λ is 131 × 10⁻¹⁶ Ω m² in the ab plane and 147 along c, with a harmonic mean of 136.", "In this method it has few carriers, whose number rests on a slight overlap of the bands, so these figures are only rough."]}, "run_times": {"this_property": ["r²SCAN+rVV10 single point with band energies (8 atoms, 200 k-points, bands at 46 k-points): 22 s on 4 vCPUs (AMD EPYC).", "r²SCAN+rVV10 single point with band energies, 6 runs (8 atoms, 200 k-points): from 13 s (bands at 89 k-points) to 58 s (bands at 1,352 k-points) on 16 vCPUs (AMD EPYC), summing to 3.3 min.", "BoltzTraP2, band interpolation and Boltzmann transport, 4 runs (8 atoms, 3 bands): from 3 s (46 irreducible k-points) to 12 s (1,352 irreducible k-points) on 4 vCPUs (Intel Xeon), summing to 21 s.", "Together these used 56 vCPU-minutes."]}}